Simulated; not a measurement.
{"formula": "Ba5Sr2Mg", "space_group": "Pmc2_1", "property": "electric field gradients and quadrupole couplings", "method": {"name": "r²SCAN", "program": "dft", "known_error": "In our tests on 74 crystals, none a known magnet or with a U, 83 quadrupole couplings lay typically 10% from the measured ones, but small ones can be far off, and in four salts with nearly degenerate d orbitals Fe's Mössbauer splittings were mostly 1.6 to 3 times too large."}, "notes": ["The gradients are for atoms at rest. Vzz is the tensor's principal value of largest size. A coupling is the size of eQVzz/h, for the isotope's tabulated quadrupole moment Q (Stone, IAEA, INDC(NDS)-0833, 2021). A site's number counts its element's sites in the structure's order.", "The gradients are those of the magnetic state, whose order, uneven filling of the orbitals or slight distortion can give a site a gradient or an asymmetry that the structure's symmetry forbids. Where it makes a site's atoms differ, the largest is given. An NQR line leaves out the hyperfine field of that order, which would split it."], "caution": "Some of these results are doubtful; see the notes after them.", "values": {"sites": {"Ba1": {"Vzz_1e21_V_per_m2": -3.71, "asymmetry": 0.86, "isotope": "137Ba", "quadrupole_coupling_size_MHz": 21.2, "highest_NQR_line_MHz": 11.8}, "Ba2": {"Vzz_1e21_V_per_m2": -0.68, "asymmetry": 0.53, "isotope": "137Ba", "quadrupole_coupling_size_MHz": 3.9, "highest_NQR_line_MHz": 2.04}, "Ba3": {"Vzz_1e21_V_per_m2": 3.3, "asymmetry": 0.75, "isotope": "137Ba", "quadrupole_coupling_size_MHz": 18.8, "highest_NQR_line_MHz": 10.2}, "Ba4": {"Vzz_1e21_V_per_m2": 3.79, "asymmetry": 0.74, "isotope": "137Ba", "quadrupole_coupling_size_MHz": 21.6, "highest_NQR_line_MHz": 11.7}, "Ba5": {"Vzz_1e21_V_per_m2": 3.23, "asymmetry": 0.42, "isotope": "137Ba", "quadrupole_coupling_size_MHz": 18.4, "highest_NQR_line_MHz": 9.48}, "Sr1": {"Vzz_1e21_V_per_m2": 2.06, "asymmetry": 0.02, "isotope": "87Sr", "quadrupole_coupling_size_MHz": 15.2, "highest_NQR_line_MHz": 2.54}, "Sr2": {"Vzz_1e21_V_per_m2": -1.81, "asymmetry": 0.0, "isotope": "87Sr", "quadrupole_coupling_size_MHz": 13.4, "highest_NQR_line_MHz": 2.23}, "Mg": {"Vzz_1e21_V_per_m2": 0.16, "asymmetry": 0.04, "Vzz_axis": "at 57° to its shortest bond (to Sr)", "isotope": "25Mg", "quadrupole_coupling_size_MHz": 0.748, "highest_NQR_line_MHz": 0.224}}}, "structure": {"cell": {"a": 4.511, "b": 10.477, "c": 19.749}, "sites": [["Ba", "2a", 0, 0.2187, 0], ["Ba", "2a", 0, 0.233, 0.4586], ["Ba", "2a", 0, 0.2481, 0.2254], ["Ba", "2b", 0.5, 0.0606, 0.832], ["Ba", "2b", 0.5, 0.4712, 0.6075], ["Sr", "2b", 0.5, 0.0677, 0.6238], ["Sr", "2b", 0.5, 0.4542, 0.8444], ["Mg", "2a", 0, 0.2828, 0.7249]], "relaxed_in": "r²SCAN", "starting_structure": "a calculated one from the Alexandria database"}, "ground_state": {"method": "r²SCAN", "program": "dft", "energy_above_hull_meV_per_atom": 31, "magnetic_order": "antiferromagnetic"}, "notes_on_the_results": {"notes": ["At Mg, a coarser mesh of k-points changes the gradient by 7%.", "Among the atoms of Mg, Vzz lies along 2 different directions.", "At Ba1, Ba2, Ba3, Ba4, Ba5, Sr1 and Sr2, a coarser mesh of k-points may change the gradient by up to a quarter, or by 0.04 × 10²¹ V/m² where it is small.", "Where the asymmetry is near 1, Vzz's sign and axis say little.", "The remaining notes are on the crystal's structure and ground state.", "The crystal's relaxation began in space group Pbam with 16 atoms in the primitive cell, and didn't keep that symmetry.", "DFT often gives a metal weak moments that the real one lacks, so this one's may not be real."]}, "run_times": {"this_property": ["r²SCAN single point with electric field gradients, with its SCF unconverged, 2 runs (32 atoms, 56 k-points, spin-polarised): 13 to 46 min each on 16 vCPUs (AMD EPYC).", "r²SCAN single point with electric field gradients (32 atoms, 56 k-points, spin-polarised): 20 min on 32 vCPUs (AMD EPYC).", "r²SCAN single point with electric field gradients (32 atoms, 32 k-points, spin-polarised): 37 min on 16 vCPUs (AMD EPYC).", "Together these used 36 vCPU-hours."]}}